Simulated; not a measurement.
{"property": "binding energies and charge levels of a defect pair", "host": "wurtzite BeO", "formula": "BeO", "space_group": "P6_3mc", "defect": "B on a site of Be next to B on a site of Be", "symbol": "B_Be–B_Be", "method": "The defects' values and the gaps are calculated by DFT, and not measured. The main ones are the hybrid HSE06's, with PBE0's and r²SCAN's beside them where those were obtained. The program is the DFT code, a plane-wave PAW code, at 420 eV, with one mean-value k-point in each supercell. In every functional the cell is held at r²SCAN's lattice, and the host's sites and the distances between them are r²SCAN's. At each charge r²SCAN relaxed many starts in the small cell (sites, bonds made or broken, spins and random moves), and the best of those in the main cell. HSE06 then relaxed the best few at the charges that might be stable, with further starts where a carrier might settle on one atom. PBE0, whose gap is wider, relaxed HSE06's lowest states again. Charged cells have Kumagai and Oba's correction (Phys. Rev. B 89, 195205), by our own code, with the static permittivity. Band edges are the perfect crystal's in the same functional, a hybrid's from a coarse mesh plus r²SCAN's change to a fine one, and they aren't shifted to the measured gap. As a check of the size, r²SCAN's lowest structures were relaxed again in the large cell. There is no spin–orbit coupling, dispersion term or vibrational energy. Each run's spin is collinear and fixed. Open shells with no net spin were tried only on dangling bonds in a covalent crystal, or where some moments had turned over by themselves. Holes on separate anions were mostly tried only with parallel spins, so their net spin is undecided.", "known_error": "Against 60 measured levels of pairs, most of them in Si and none a deep one in an oxide, this method's HSE06 missed by 0.09 eV on average and by at most 0.42, so close levels or spins may be in the wrong order, and 14 of the 60 came out metastable or at or beyond a band's edge. Against 18 measured binding energies HSE06 missed by 0.21 eV on average and by at most 0.74, nearly always binding too strongly. Other functionals' values weren't checked against measurements. Levels in wide-gap oxides and nitrides are probably less sure, since they move with the share of exact exchange. The large cell moved about 95% of r²SCAN's levels and bindings by 0.09 eV or less, though it tends to move a layered host's further. Searching 61 defects again, with three times the random moves, found a lower state in HSE06 for 5 of them, by 0.2 to 0.5 eV, and at 7 of 183 stable charges.", "definitions": "The two parts are nearest neighbours of their kinds of site, except where an atom has left its site and joins them, and an interstitial lies beside its partner or on an atom beside it. A binding energy is the separate parts' energy less the pair's, so it's positive where they attract. At a fixed charge the parts share it in the cheapest way that their counted states allow, which may leave a hole (h⁺) or an electron (e⁻) to the crystal. At a given Fermi level each has its own stable charge, and electrons come and go at that level. A neutral defect is the lowest of its neutral state and its charged ones with their carriers given to the crystal, at the band's edge or self-trapped. Each charge has the lowest sites, shape and spin that were found for it, so a level may join states on unlike sites. Levels are thermodynamic. Stable charges, structures and unlabelled values are HSE06's. A level at or just beyond an edge is of a localised state, and may lie inside the real gap, above all where HSE06's is too narrow. Another functional's values are for the same charges, from its own valence band, and may lie outside its own gap. They're left out where no such state was obtained in it, or its lowest isn't counted. A state isn't counted if a carrier has over 30% of its weight spread on the far half of the atoms, so shallow, hydrogen-like levels are missing, and such a donor or acceptor shows as charged across the gap. Nor is one in which the host breaks down at an extreme charge, by joining its anions with more holes than the parts bring or by further atoms leaving their sites, though most that have a milder charge's shape do count, as do most pairs with v_O at +2. Such states weren't searched in full. A state's energy is its cell's less the perfect cell's, with its electrons exchanged at the valence band's top and no reservoir for its atoms. Its nearest atoms are in Å from its middle. An atom's moment is the spin in its share of the cell, which can be a neighbour's dangling bond's. A small v is a vacancy.", "notes_with_values_in_HSE06_unless_they_name_another_method": ["Some of these results are doubtful; see the notes after them."], "band_gap_eV": {"HSE06": 9.58, "PBE0": 10.33, "r2SCAN": 8.55}, "binding_energies": {"at_fixed_charge": [{"reaction": "B_Be(+1) + B_Be(+1) → B_Be–B_Be(+2)", "binding_eV": {"HSE06": -0.8, "PBE0": -0.8, "r2SCAN": -0.79, "r2SCAN_in_the_large_cell": -0.79}}, {"reaction": "B_Be(-1) + B_Be(+1) → B_Be–B_Be(0)", "binding_eV": {"HSE06": 1.9, "PBE0": 1.9, "r2SCAN": 1.98, "r2SCAN_in_the_large_cell": 1.99}}, {"reaction": "B_Be(-1) + B_Be(0) → B_Be–B_Be(-1)", "binding_eV": {"HSE06": 2.5, "r2SCAN": 2.57}}, {"reaction": "B_Be(-1) + B_Be(-1) → B_Be–B_Be(-2)", "binding_eV": {"HSE06": 1.45, "PBE0": 1.45, "r2SCAN": 1.55, "r2SCAN_in_the_large_cell": 1.56}}, {"reaction": "B_Be(-3) + B_Be(-1) → B_Be–B_Be(-4)", "binding_eV": {"HSE06": 2.58, "PBE0": 2.58, "r2SCAN": 2.69, "r2SCAN_in_the_large_cell": 2.69}}, {"reaction": "B_Be(-3) + B_Be(-3) → B_Be–B_Be(-6)", "binding_eV": {"HSE06": 1.42, "PBE0": 1.41, "r2SCAN": 1.42, "r2SCAN_in_the_large_cell": 1.55}}], "by_fermi_level_in_HSE06": [{"fermi_level": "the valence band's top", "reaction": "B_Be(+1) + B_Be(+1) → B_Be–B_Be(+2)", "binding_eV": {"HSE06": -0.8}}, {"fermi_level": "mid-gap", "reaction": "B_Be(+1) + B_Be(+1) → B_Be–B_Be(+2)", "binding_eV": {"HSE06": -0.8}}, {"fermi_level": "the conduction band's bottom", "reaction": "B_Be(-4) + B_Be(-4) → B_Be–B_Be(-6) + 2 e⁻", "binding_eV": {"HSE06": -0.32}}], "between_neutral_defects_in_HSE06": {"binding_eV": {"HSE06": 3.27}, "with_their_carriers_in_the_crystal": []}, "further_apart_in_r2SCAN": {"charge": 2, "about": "Some pairings beyond nearest neighbours, on the nearest pair's kinds of site, each relaxed once at its spin, with no search. A negative energy means that it's bound more strongly.", "pairings": [{"sites_apart_Å": 3.8, "energy_above_the_nearest_pair_eV": {"r2SCAN": -0.28}}]}}, "stable_charges_in_HSE06": [2, 0, -1, -2, -4, -6], "charge_transition_levels": [{"transition": "(+2/0)", "above_valence_band_eV": {"HSE06": 6.07, "PBE0": 6.46, "r2SCAN": 5.25, "r2SCAN_in_the_large_cell": 5.24}, "below_conduction_band_in_HSE06_eV": 3.51}, {"transition": "(0/-1)", "above_valence_band_eV": {"HSE06": 7.5, "PBE0": 7.89, "r2SCAN": 6.62, "r2SCAN_in_the_large_cell": 6.6}, "below_conduction_band_in_HSE06_eV": 2.08}, {"transition": "(-1/-2)", "above_valence_band_eV": {"HSE06": 7.78, "PBE0": 8.18, "r2SCAN": 7.08, "r2SCAN_in_the_large_cell": 7.1}, "below_conduction_band_in_HSE06_eV": 1.79}, {"transition": "(-2/-4)", "above_valence_band_eV": {"HSE06": 7.83, "PBE0": 8.22, "r2SCAN": 7.06, "r2SCAN_in_the_large_cell": 7.07}, "below_conduction_band_in_HSE06_eV": 1.75}, {"transition": "(-4/-6)", "above_valence_band_eV": {"HSE06": 8.98, "PBE0": 9.37, "r2SCAN": 8.27, "r2SCAN_in_the_large_cell": 8.21}, "below_conduction_band_in_HSE06_eV": 0.6}], "levels_of_metastable_charges_between": [{"transition": "(+2/+1)", "above_valence_band_eV": {"HSE06": 6.81, "r2SCAN": 5.93}, "below_conduction_band_in_HSE06_eV": 2.76}, {"transition": "(+1/0)", "above_valence_band_eV": {"HSE06": 5.32, "r2SCAN": 4.56}, "below_conduction_band_in_HSE06_eV": 4.26}, {"transition": "(-2/-3)", "above_valence_band_eV": {"HSE06": 8.05, "r2SCAN": 7.22}, "below_conduction_band_in_HSE06_eV": 1.53}, {"transition": "(-3/-4)", "above_valence_band_eV": {"HSE06": 7.61, "r2SCAN": 6.9}, "below_conduction_band_in_HSE06_eV": 1.96}, {"transition": "(-5/-6)", "above_valence_band_eV": {"HSE06": 7.99, "r2SCAN": 7.45}, "below_conduction_band_in_HSE06_eV": 1.59}], "parts_alone": {"B_Be": {"stable_charges_in_HSE06": [1, -1, -3, -4], "charge_transition_levels": [{"transition": "(+1/-1)", "above_valence_band_eV": {"HSE06": 7.41, "PBE0": 7.81, "r2SCAN": 6.63, "r2SCAN_in_the_large_cell": 6.63}, "below_conduction_band_in_HSE06_eV": 2.16}, {"transition": "(-1/-3)", "above_valence_band_eV": {"HSE06": 8.4, "PBE0": 8.79, "r2SCAN": 7.63, "r2SCAN_in_the_large_cell": 7.64}, "below_conduction_band_in_HSE06_eV": 1.18}, {"transition": "(-3/-4)", "above_valence_band_eV": {"HSE06": 8.71, "PBE0": 9.09, "r2SCAN": 7.85, "r2SCAN_in_the_large_cell": 7.91}, "below_conduction_band_in_HSE06_eV": 0.87}], "levels_of_metastable_charges_between": [{"transition": "(+1/0)", "above_valence_band_eV": {"HSE06": 8.1, "r2SCAN": 7.21}, "below_conduction_band_in_HSE06_eV": 1.48}, {"transition": "(0/-1)", "above_valence_band_eV": {"HSE06": 6.73, "r2SCAN": 6.06}, "below_conduction_band_in_HSE06_eV": 2.84}, {"transition": "(-1/-2)", "above_valence_band_eV": {"HSE06": 8.83, "PBE0": 9.22, "r2SCAN": 7.96, "r2SCAN_in_the_large_cell": 7.98}, "below_conduction_band_in_HSE06_eV": 0.75}, {"transition": "(-2/-3)", "above_valence_band_eV": {"HSE06": 7.97, "PBE0": 8.36, "r2SCAN": 7.3, "r2SCAN_in_the_large_cell": 7.31}, "below_conduction_band_in_HSE06_eV": 1.61}]}}, "states": [{"method": "HSE06", "charge": 2, "stable_for_fermi_levels_eV": [0.0, 6.07], "net_spin_μB": 0, "structure": "One B lies on a 4-fold site of Be, with 4 O at 1.48 to 1.59 Å. One B lies on a 4-fold site of Be, with 4 O at 1.49 to 1.57 Å. Those two atoms are 2.68 Å apart.", "energy_eV": {"HSE06": -130.268}, "of_which_Kumagai_Oba_correction_eV": 1.0, "nearest_atoms": ["B 0.67 0.39 -1.09", "B -0.67 -0.39 1.09", "O 1.90 -0.31 -1.54", "O 0.69 1.80 -1.54", "O -0.54 -0.31 -1.59", "O -1.88 0.34 0.61", "O -0.65 -1.79 0.61", "O -0.63 -0.36 2.58", "O 0.59 0.34 0.49"]}, {"method": "HSE06", "charge": 1, "stable_for_fermi_levels_eV": null, "net_spin_μB": 1, "structure": "One B lies on a 4-fold site of Be, with 4 O at 1.43 to 1.54 Å. One B lies 0.70 Å from a 4-fold site of Be, with 3 O at 1.48 Å and 2 Be at 2.14 Å. Those two atoms are 3.30 Å apart. Its largest moments, in μB, are 0.53 on B.", "energy_eV": {"HSE06": -123.453}, "of_which_Kumagai_Oba_correction_eV": 0.254}, {"method": "HSE06", "charge": 0, "stable_for_fermi_levels_eV": [6.07, 7.5], "net_spin_μB": 0, "structure": "One B lies 0.39 Å from a 4-fold site of Be, with 3 O at 1.50 to 1.67 Å and 1 B at 1.74 Å. One B lies 0.88 Å from a 4-fold site of Be, with 3 O at 1.41 to 1.62 Å and 1 B at 1.74 Å. Those two atoms are 1.74 Å apart.", "energy_eV": {"HSE06": -118.137}, "of_which_Kumagai_Oba_correction_eV": 0, "nearest_atoms": ["B -0.35 -0.79 0.07", "B 0.35 0.79 -0.07", "O -0.65 1.36 -0.87", "O 0.68 -1.66 -0.60", "O -0.64 -0.89 1.55", "O 1.84 0.75 -0.67", "O 0.61 1.46 1.38", "O -1.78 -1.37 -0.58"], "next_state_found": {"method": "HSE06", "higher_by_eV": {"HSE06": 0.04}, "net_spin_μB": 0, "structure": "One B lies 0.77 Å from a 4-fold site of Be, with 2 O at 1.42 Å, 1 B at 1.64 Å and 1 Be at 2.13 Å. One B lies 0.76 Å from a 4-fold site of Be, with 3 O at 1.44 to 1.56 Å and 1 B at 1.64 Å. Those two atoms are 1.64 Å apart."}}, {"method": "HSE06", "charge": -1, "stable_for_fermi_levels_eV": [7.5, 7.78], "net_spin_μB": 1, "structure": "One B lies 0.65 Å from a 4-fold site of Be, with 2 O at 1.51 to 1.52 Å, 1 B at 1.64 Å and 1 Be at 2.13 Å. One B lies 0.75 Å from a 4-fold site of Be, with 3 O at 1.44 to 1.60 Å and 1 B at 1.64 Å. Those two atoms are 1.64 Å apart. Its largest moments, in μB, are 0.64 on B.", "energy_eV": {"HSE06": -110.637}, "of_which_Kumagai_Oba_correction_eV": 0.244, "nearest_atoms": ["B -0.31 -0.75 0.10", "B 0.31 0.75 -0.10", "O -0.74 1.29 -0.92", "O -0.77 -0.98 1.52", "O 0.51 -1.76 -0.68", "O 1.75 0.71 -0.75", "O 0.48 1.41 1.35", "Be 1.81 -0.87 -0.16"], "next_state_found": {"method": "HSE06", "higher_by_eV": {"HSE06": 0.28}, "net_spin_μB": 1, "structure": "One B lies 0.59 Å from a 4-fold site of Be, with 2 O at 1.44 to 1.51 Å and 1 B at 1.56 Å. One B lies 0.99 Å from a 4-fold site of O, with 2 O at 1.36 to 1.55 Å and 1 B at 1.56 Å. A 4-fold site of Be is empty, 2.49 Å from the B and 1.07 Å from the B. Those two atoms are 1.56 Å apart. Its largest moments, in μB, are 0.36 on B and 0.27 on B."}}, {"method": "HSE06", "charge": -2, "stable_for_fermi_levels_eV": [7.78, 7.83], "net_spin_μB": 0, "structure": "One B lies between the sites, with 2 O at 1.40 to 1.59 Å, 1 B at 1.53 Å and 2 Be at 1.95 to 1.99 Å. One B lies 0.60 Å from a 4-fold site of Be, with 2 O at 1.44 to 1.58 Å, 1 B at 1.53 Å and 1 Be at 2.09 Å. A 4-fold site of Be is empty, 1.19 Å from the B and 2.69 Å from the B. Those two atoms are 1.53 Å apart. Of the host's other atoms, these have drawn apart: O–Be from 1.64 to 2.50 Å.", "energy_eV": {"HSE06": -102.853}, "of_which_Kumagai_Oba_correction_eV": 0.939, "nearest_atoms": ["B -0.16 -0.07 0.03", "B 0.64 1.22 0.26", "O -0.99 0.12 -1.08", "O 1.09 1.38 1.62", "O 0.84 2.51 -0.63", "O -0.48 -0.99 1.29", "O 1.01 -2.00 -0.92", "O -2.06 -2.09 -0.89", "Be -0.56 0.56 1.84", "Be 1.70 -0.75 -0.24", "Be -1.92 1.13 -0.30"], "next_state_found": {"method": "HSE06", "higher_by_eV": {"HSE06": 0.03}, "net_spin_μB": 0, "structure": "One B lies 0.74 Å from a 4-fold site of Be, with 3 O at 1.42 to 1.61 Å and 1 B at 1.69 Å. One B lies 0.53 Å from a 4-fold site of Be, with 2 O at 1.52 to 1.78 Å, 1 B at 1.69 Å and 1 Be at 1.97 Å. Those two atoms are 1.69 Å apart. Of the host's other atoms, these have drawn apart: Be–O from 1.64 to 2.79 Å."}}, {"method": "HSE06", "charge": -3, "stable_for_fermi_levels_eV": null, "net_spin_μB": 1, "structure": "One B lies 0.52 Å from a 4-fold site of Be, with 2 O at 1.37 to 1.50 Å and 1 B at 1.55 Å. One B lies 0.45 Å from a 4-fold site of O, with 1 O at 1.39 Å, 1 B at 1.55 Å and 3 Be at 1.78 to 2.04 Å. A 4-fold site of Be is empty, 2.19 Å from the B and 3.05 Å from the B. Those two atoms are 1.55 Å apart. Of the host's other atoms, these have drawn together: Be–Be from 2.68 to 2.17 Å. Of the host's other atoms, these have drawn apart: O–Be from 1.64 to 2.40 Å and Be–O from 1.65 to 2.43 Å. Its largest moments, in μB, are 0.45 on B.", "energy_eV": {"HSE06": -94.806}, "of_which_Kumagai_Oba_correction_eV": 2.021}, {"method": "HSE06", "charge": -4, "stable_for_fermi_levels_eV": [7.83, 8.98], "net_spin_μB": 0, "structure": "One O lies between the sites, with 1 B at 1.48 Å and 3 Be at 1.53 to 1.63 Å. One B lies 0.45 Å from a 4-fold site of Be, with 2 O at 1.40 to 1.50 Å and 1 B at 1.56 Å. One B lies on a 4-fold site of O, with 1 O at 1.48 Å, 1 B at 1.56 Å and 4 Be at 1.75 to 1.88 Å. A 4-fold site of Be is empty, 3.58 Å from the O, 2.27 Å from the B and 3.07 Å from the B. Of the host's other atoms, these have drawn together: Be–Be from 2.68 to 2.23 Å. Of the host's other atoms, these have drawn apart: Be–O from 1.64 to 2.82 Å, Be–O from 1.64 to 2.23 Å and Be–O from 1.65 to 2.58 Å.", "energy_eV": {"HSE06": -87.194}, "of_which_Kumagai_Oba_correction_eV": 3.496, "nearest_atoms": ["O -0.84 1.48 -0.34", "B -0.18 -0.80 0.69", "B -0.09 0.76 0.72", "O 1.01 -1.53 0.79", "O -1.49 -1.51 0.50", "Be 0.18 0.58 -1.05", "Be -1.38 2.87 -0.96", "Be -1.67 1.71 1.05", "Be 1.31 1.70 1.18", "O -0.38 -0.64 -1.78", "O 1.09 -3.16 -1.66", "O 2.60 -0.56 -1.65", "Be -0.23 0.84 2.55", "O -2.12 1.94 -1.98", "O -1.64 3.35 0.66"], "next_state_found": {"method": "HSE06", "higher_by_eV": {"HSE06": 0.16}, "net_spin_μB": 0, "structure": "One O lies between the sites, with 3 Be at 1.47 to 1.64 Å and 1 B at 1.48 Å. One B lies on a 4-fold site of O, with 1 O at 1.48 Å, 1 B at 1.60 Å and 4 Be at 1.75 to 1.85 Å. One B lies on a 4-fold site of Be, with 3 O at 1.45 to 1.67 Å and 1 B at 1.60 Å. A 4-fold site of Be is empty, 4.38 Å from the O, 4.01 Å from the B and 2.53 Å from the B. Of the host's other atoms, these have drawn together: Be–Be from 2.68 to 2.22 Å and Be–Be from 2.68 to 2.18 Å. Of the host's other atoms, these have drawn apart: Be–O from 1.64 to 2.81 Å, Be–O from 1.64 to 2.20 Å and Be–O from 1.65 to 2.56 Å."}}, {"method": "HSE06", "charge": -5, "stable_for_fermi_levels_eV": null, "net_spin_μB": 1, "structure": "One B lies 0.85 Å from a 4-fold site of O, with 1 B at 1.50 Å, 1 O at 1.51 Å and 4 Be at 1.79 to 1.91 Å. One B lies 0.72 Å from a 4-fold site of Be, with 1 O at 1.35 Å, 1 B at 1.50 Å and 1 Be at 2.14 Å. A 4-fold site of Be is empty, 3.12 Å from the B and 2.18 Å from the B. Those two atoms are 1.50 Å apart. Of the host's other atoms, these have drawn together: Be–Be from 2.68 to 2.23 Å, Be–O from 2.72 to 1.63 Å and Be–Be from 2.69 to 2.15 Å. Of the host's other atoms, these have drawn apart: O–Be from 1.64 to 2.67 Å, Be–O from 1.65 to 2.21 Å and Be–O from 1.65 to 2.38 Å. Its largest moments, in μB, are 0.55 on B.", "energy_eV": {"HSE06": -77.221}, "of_which_Kumagai_Oba_correction_eV": 5.438}, {"method": "HSE06", "charge": -6, "stable_for_fermi_levels_eV": [8.98, 9.58], "net_spin_μB": 0, "structure": "One B lies 0.71 Å from a 4-fold site of O, with 1 O at 1.41 Å, 1 B at 1.50 Å and 3 Be at 1.76 to 2.11 Å. One B lies 0.70 Å from a 4-fold site of O, with 1 O at 1.43 Å, 1 B at 1.50 Å and 3 Be at 1.75 to 2.10 Å. A 4-fold site of Be is empty, 3.82 Å from the B and 5.16 Å from the B. A 4-fold site of Be is empty, 1.29 Å from the B and 1.30 Å from the B. The two empty sites are 4.66 Å apart. Those two atoms are 1.50 Å apart. Of the host's other atoms, these have drawn together: Be–Be from 2.69 to 2.20 Å, Be–Be from 2.69 to 2.19 Å, O–Be from 2.72 to 1.61 Å, O–Be from 2.72 to 1.70 Å and Be–O from 2.72 to 1.65 Å, and 2 more pairs. Of the host's other atoms, these have drawn apart: O–Be from 1.64 to 2.67 Å, O–Be from 1.64 to 2.37 Å, Be–O from 1.64 to 2.39 Å, O–Be from 1.65 to 2.74 Å and Be–O from 1.65 to 2.76 Å, and 2 more pairs.", "energy_eV": {"HSE06": -69.236}, "of_which_Kumagai_Oba_correction_eV": 7.648, "nearest_atoms": ["B 0.26 -0.29 -0.43", "B 1.76 -0.28 -0.43", "O -0.63 0.05 0.61", "O 2.63 0.06 0.65", "Be 2.35 -0.25 -2.08", "Be -0.33 -0.27 -2.09", "O -4.52 2.31 -0.15", "Be 1.01 -1.77 -1.22", "O -3.08 -0.31 -0.19", "O -1.52 2.37 -0.16", "O -3.01 1.43 2.29", "O 0.99 -0.88 2.44", "O 1.00 -2.83 -0.08", "Be 1.01 1.42 -1.42", "Be 2.39 1.61 0.62", "Be -0.42 1.62 0.60", "Be 0.99 -0.83 4.14"], "next_state_found": {"method": "HSE06", "higher_by_eV": {"HSE06": 0.07}, "net_spin_μB": 0, "structure": "One B lies 0.70 Å from a 4-fold site of O, with 1 O at 1.43 Å, 1 B at 1.50 Å and 3 Be at 1.75 to 2.11 Å. One B lies 0.71 Å from a 4-fold site of O, with 1 O at 1.42 Å, 1 B at 1.50 Å and 3 Be at 1.76 to 2.12 Å. A 4-fold site of Be is empty, 1.29 Å from the B and 1.28 Å from the B. A 4-fold site of Be is empty, 5.17 Å from the B and 3.82 Å from the B. The two empty sites are 4.66 Å apart. Those two atoms are 1.50 Å apart. Of the host's other atoms, these have drawn together: Be–Be from 2.68 to 2.22 Å, Be–O from 2.72 to 1.73 Å, Be–Be from 2.68 to 2.23 Å, Be–Be from 2.69 to 2.25 Å and Be–Be from 2.69 to 2.25 Å, and 5 more pairs. Of the host's other atoms, these have drawn apart: Be–O from 1.65 to 2.56 Å, Be–O from 1.64 to 2.67 Å, O–Be from 1.64 to 2.33 Å, Be–O from 1.64 to 2.32 Å and O–Be from 1.65 to 2.76 Å, and 2 more pairs."}}, {"method": "HSE06", "charge": -7, "stable_for_fermi_levels_eV": null, "net_spin_μB": 1, "structure": "One B lies 0.74 Å from a 4-fold site of O, with 1 O at 1.43 Å, 1 B at 1.59 Å and 3 Be at 1.72 to 1.98 Å. One B lies 0.71 Å from a 4-fold site of O, with 1 O at 1.45 Å, 1 B at 1.59 Å and 3 Be at 1.73 to 2.11 Å. A 4-fold site of Be is empty, 3.83 Å from the B and 5.28 Å from the B. A 4-fold site of Be is empty, 1.34 Å from the B and 1.36 Å from the B. The two empty sites are 4.66 Å apart. Those two atoms are 1.59 Å apart. Of the host's other atoms, these have drawn together: Be–Be from 2.69 to 2.18 Å, O–Be from 2.72 to 1.58 Å, O–Be from 2.72 to 1.68 Å, Be–O from 2.72 to 1.63 Å and Be–Be from 2.69 to 2.14 Å, and 2 more pairs. Of the host's other atoms, these have drawn apart: O–Be from 1.64 to 2.78 Å, O–Be from 1.64 to 2.35 Å, Be–O from 1.64 to 2.30 Å, O–Be from 1.65 to 2.78 Å and Be–O from 1.65 to 2.83 Å, and 3 more pairs. Its largest moments, in μB, are 0.19 on B, 0.14 on Be and 0.13 on B.", "energy_eV": {"HSE06": -58.618}, "of_which_Kumagai_Oba_correction_eV": 10.216}], "search": {"charges_tried": [-8, -7, -6, -5, -4, -3, -2, -1, 0, 1, 2], "r2SCAN_relaxations_in_the_small_cell": 707, "r2SCAN_relaxations_in_the_main_cell": 89, "HSE06_relaxations": 47}, "host_crystal": {"lattice": "relaxed in r²SCAN", "primitive_cell_Å": ["2.6903 0.0000 0.0000", "-1.3452 2.3299 0.0000", "0.0000 0.0000 4.3696"], "atoms_Å": ["Be 0.0000 1.5532 0.0005", "Be 1.3452 0.7766 2.1854", "O 0.0000 1.5532 1.6512", "O 1.3452 0.7766 3.8360"], "static_permittivity_in_r2SCAN_xx_yy_zz": [6.7, 6.7, 7.5], "supercells": {"small": {"atoms": 104, "nearest_image_Å": 9.7}, "main": {"atoms": 224, "nearest_image_Å": 12.5, "matrix": [[-3, -5, 1], [-5, -3, -1], [4, 1, -2]], "k_point": [0.105, -0.188, -0.333]}, "large": {"atoms": 456, "nearest_image_Å": 16}}}, "notes_on_the_results": {"notes_with_values_in_HSE06_unless_they_name_another_method": ["B_Be–B_Be(-4) has more of the host's atoms off their sites than at +2, so its further carriers may be held by the rearranged host as much as by the defect.", "B_Be–B_Be(-4) has a charge correction of 3.5 eV, so its energy is less sure.", "B_Be–B_Be(-4) fits a point charge poorly, so its correction may be off by 0.2 eV, by a rough estimate.", "B_Be–B_Be(-6) has rearranged so that its parts' sites are 4.66 Å apart, against 2.68 Å for the nearest such sites, so its binding and levels aren't those of a plain pair on nearest sites.", "B_Be–B_Be(-6) has more electrons than such parts usually hold, near the conduction band, so some may be the host's own.", "B_Be–B_Be(-6) has a charge correction of 7.6 eV, so its energy is less sure.", "B_Be–B_Be(-6) fits a point charge poorly, so its correction may be off by 0.7 eV, by a rough estimate.", "B_Be(-4) is metastable: in r²SCAN the same atoms are 0.16 eV lower as another defect, which isn't counted and wasn't itself searched. There: One O lies between the sites, with 1 B at 1.43 Å and 3 Be at 1.53 to 1.72 Å. One B lies on a 4-fold site of O, with 1 O at 1.43 Å and 4 Be at 1.75 to 1.90 Å. A 4-fold site of Be is empty, 1.18 Å from the O and 1.52 Å from the B. Those two atoms are 1.43 Å apart. Of the host's other atoms, these have drawn together: Be–Be from 2.68 to 2.15 Å, O–Be from 2.72 to 1.63 Å and Be–Be from 2.68 to 2.20 Å. Of the host's other atoms, these have drawn apart: O–Be from 1.64 to 2.23 Å, Be–O from 1.65 to 2.36 Å and Be–O from 1.65 to 2.67 Å. Its largest moments, in μB, are 0.43 on B, 0.16 on Be and 0.11 on O.", "B_Be(-4) has a charge correction of 3.5 eV, so its energy is less sure.", "B_Be(-4) fits a point charge poorly, so its correction may be off by 0.2 eV, by a rough estimate.", "B_Be(-5) has a state in which atoms of the host have left their sites to take the further electrons, which isn't counted. It would lie under the more positive charges for a Fermi level above 8.62 eV."]}, "run_times": ["search of many r²SCAN relaxations, four at a time, in the small cell, 13 runs (104 atoms): 518 to 1,261 s each on 16 vCPUs (AMD EPYC).", "r²SCAN relaxation, in the main cell, 92 runs: 28 to 234 s each on 8 vCPUs (AMD EPYC, Intel Xeon).", "HSE06 band edges, in the primitive cell (4 atoms): 8 s on 32 vCPUs (AMD EPYC).", "r²SCAN band edges, in the primitive cell, 2 runs (4 atoms): 6 to 8 s each on 32 vCPUs (AMD EPYC).", "HSE06 relaxation, in the main cell, 48 runs: 5 to 20 s each on one H100.", "r²SCAN relaxation, in the large cell, 7 runs: 4 to 8 s each on one H100.", "PBE0 relaxation, in the main cell, 7 runs: 5 to 7 s each on one H100.", "PBE0 band edges, in the primitive cell (4 atoms): 6 s on 32 vCPUs (AMD EPYC)."]}